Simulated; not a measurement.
{"step": "B2* → 2 B*", "face": "Al₃Ti(110)", "about": "Part of a survey of atoms and small clusters of C, B, Si and P, some with N or O, which a precursor or co-reactant might leave in the thermal atomic layer deposition of Al3Ti on itself. The slab was cut from the crystal at rev-vdW-DF2's lattice (a = 3.833, c = 8.610 Å), and is 8.1 Å thick, with its lowest 57% of atoms held and Al outermost. In rev-vdW-DF2 it had the lowest surface energy of 23 endings of 9 low-index faces that aren't polar, each in its smallest cell, at chemical potentials midway between those of the film's equilibria with its two neighbouring solids. In rev-vdW-DF2's tests of this slab with Cl, CO and an adatom, a finer k-mesh than the energies' moved an energy of adsorption by up to 0.03 eV (1.9%), a wider cell (where the site was the same) by 0.007 eV (0.5%), and more held layers by 0.07 eV (4.5%), where the percentages are of those energies' mean size.", "method": "Plane-wave PAW DFT in our DFT code. rev-vdW-DF2 made the structures and vibrations, from starts that learned potentials proposed, and r²SCAN+rVV10, optB88-vdW and RPBE are single points on those structures. optB88-vdW is close kin to rev-vdW-DF2, so their agreement shows little, and RPBE has no dispersion, so it binds large fragments too weakly. A star marks what is adsorbed. Each fragment is alone in its cell on a clean face, where a film that grows is crowded and rough. Energies are electronic, with no zero-point energy unless they say so. The slab is Al66Ti18, with its lowest 48 atoms held, in a cell of 1.40 nm² by 22.5 Å, with a dipole correction. Its k-mesh is 2×2 shifted for structures and 3×3 shifted for energies, which are extrapolated from a Gaussian smearing of 0.2 eV. Each energy had a search for lower electronic states. rev-vdW-DF2's also tested for a magnet, and the other methods have spin only where it found one. Wavenumbers are with the slab held still, so by the reduced mass the stretch of a bond to one of its atoms is too low, by up to about half where that atom is much the lighter. Reactants and products are each at their lowest found, and apart, from runs that aren't among those timed here. Atoms count as bonded within 1.22 times the sum of their covalent radii plus 0.1 Å, and hollows of different stacking aren't told apart.", "search": "The learned potential PET-MAD began 18 scans and 40 guesses with the bonds half made, and refined the lowest, which it also tried at 24 other places. Another learned potential climbed from 32 copies of the lowest tops. DFT tried 3 of the lowest paths, and a lower one may exist. Moves between sites and conformers are taken to be faster than the step. One calculator jumped between all these structures, which is the likely cause of any warning on its trajectory's energy.", "known_errors": ["Against 15 barriers of small molecules on Ru, Rh, Ir and NiAl, derived from measurements (three are those of functionals that match molecular beams, one of them RPBE), the mean absolute error was 0.41 eV (46% of the mean size) in rev-vdW-DF2, 0.50 (55%) in r²SCAN+rVV10, 0.35 (39%) in optB88-vdW and 0.16 (18%) in RPBE. On average rev-vdW-DF2 put the 7 from the gas 0.56 eV (77%) too low, the 5 splittings on the surface 0.29 eV (31%) too low and the 3 recombinations 0.28 eV (22%) too high. In rev-vdW-DF2, 29 differences between them of over 0.2 eV (0.87 on average) were 58% off, and 86% had the right sign. So rev-vdW-DF2 missed our pass mark (0.2 eV and 25%, with differences under 50% off and 85% right in sign). RPBE met it. Trends between faces are barely tested. No measured case had a halogen, a precursor or a large ligand, or was on Mo or a silicide.", "No measured case had B, Si, P, a bare cluster or a C–C scission, and the error in an energy of formation grows with each atom.", "A random 162 steps were searched again on PET-MAD alone, about three times as hard and from another seed. In rev-vdW-DF2 its top was over 0.1 eV lower (about 14% of a typical barrier) in 24, and that much higher in 11. Only 10 of the lower ones were converged saddles that lead to the products, and those were at most 0.5 eV lower.", "As a test of the program alone, VASP made r²SCAN+rVV10 single points on the same structures for 1099 steps of smaller fragments without spin. Its barriers differed from our DFT code's by a mean 0.004 eV (0.6% of their mean size), and by at most 0.03."], "outcome": "The top is a saddle that was converged on DFT's forces, with a negative curvature along its mode. DFT relaxations from its two sides gave the structures before and after it. Those could stop at 0.05 eV/Å, so either may be a shelf and no true minimum.", "reaction_energy_eV": {"rev-vdW-DF2": 1.83, "r²SCAN+rVV10": 2.12, "optB88-vdW": 1.77, "RPBE": 2.05, "range": "0.35 eV, 18% of their mean size (0.35 eV without RPBE)", "signs": "agree"}, "in_rev-vdW-DF2": {"apart": {"B2*": "B to 3 Al and 1 Ti (×2)", "B*": "B to 4 Al and 1 Ti"}, "along_the_path": {"before": {"eV_against_the_top_on_the_structures_mesh": -0.68, "parting_B1–B2_Å": 1.71, "bonded": "B to 3 Al and 1 Ti (×2)"}, "top": {"eV_against_the_top_on_the_structures_mesh": 0.0, "parting_B1–B2_Å": 2.96, "bonded": "B to 3 Al and 1 Ti (×2)"}, "after": {"eV_against_the_top_on_the_structures_mesh": -0.04, "parting_B1–B2_Å": 3.43, "bonded": "B to 3 Al and 1 Ti (×2)"}}, "at_the_top": {"bonds_to_the_slab_Å": {"B1–Al(s)": [2.15, 2.15, 2.17], "B1–Ti(s)": [2.23], "B2–Al(s)": [2.15, 2.15, 2.17], "B2–Ti(s)": [2.24]}, "bader_charge_e": -4.03, "bader_charges_e": {"B1": -2.01, "B2": -2.01}, "work_function_eV": {"clean": 4.3, "with_it": 4.48}, "d_band_centre_of_the_bonded_atoms_when_clean_eV": 1.23, "largest_move_of_a_slab_atom_Å": 0.26, "wavenumbers_cm-1": "178 269 396 411 484 492", "structure_Å": "B1 0.00 0.00 0.39; B2 2.96 -0.01 0.39; Ti(s) 1.48 0.00 -1.28; Al(s) -1.30 -0.01 -1.35; Al(s) 0.05 -2.14 0.15; Al(s) 0.05 2.13 0.15; Al(s) 4.26 0.00 -1.35; Al(s) 2.91 2.13 0.15; Al(s) 2.91 -2.14 0.15"}}, "doubts": ["Some of these results are doubtful; see the notes after them."], "notes_on_the_results": {"doubts": ["B* moves an atom of the slab by 1.06 Å, so it doesn't simply lie on the face as that was cut.", "On a rigid slab the saddle has no imaginary mode, so its lowest one is left out of the rates."]}, "run_times": ["a search for a fragment's poses with the learned potential PET-MAD (86 atoms): 101 s on 16 vCPUs (Intel Xeon).", "a search for a step's saddles with the learned potential PET-MAD (86 atoms): 1,108 s on 16 vCPUs (Intel Xeon).", "rev-vdW-DF2 search for a saddle and its ends in our DFT code, with the learned potential PET-MAD choosing the steps, 2 runs (86 atoms): 318 to 1,247 s each on 16 vCPUs (AMD EPYC, Intel Xeon).", "rev-vdW-DF2 relaxation of a slab in our DFT code (84 atoms): 22 s on 16 vCPUs (AMD EPYC).", "rev-vdW-DF2 single point on a slab in our DFT code, with a search for lower electronic states, 3 runs (84 to 86 atoms): 23 to 342 s each on 16 vCPUs (AMD EPYC).", "r²SCAN+rVV10 single point on a slab in our DFT code, with a search for lower electronic states, 2 runs (84 to 86 atoms): 110 to 135 s each on 16 vCPUs (AMD EPYC, Intel Xeon).", "optB88-vdW single point on a slab in our DFT code, with a search for lower electronic states, 2 runs (84 to 86 atoms): 43 to 45 s each on 16 vCPUs (AMD EPYC).", "RPBE single point on a slab in our DFT code, with a search for lower electronic states, 2 runs (84 to 86 atoms): 21 to 31 s each on 16 vCPUs (AMD EPYC).", "searches for saddles and their ends with a learned potential, and not DFT (86 atoms): 7 s on one shared H100.", "rev-vdW-DF2 force constants of an adsorbate by finite differences in our DFT code (86 atoms): 127 s on 16 vCPUs (AMD EPYC)."]}